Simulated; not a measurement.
{"formula": "Sr2Pt3AgSi4", "space_group": "P-4m2", "property": "optical response and colour of a metal", "method": {"name": "r²SCAN", "program": "dft", "known_error": "In our tests on 21 metals, its reflectance near 633 nm missed the measured one by 4 percentage points in the median, but by 19 to 28 in copper, TiN and AuAl₂, and in an earlier test by 38 in VN."}, "notes": ["The spectrum is that of independent particles, without local fields or spin–orbit coupling. The free electrons' damping isn't calculated, but taken as 0.1 eV. The transitions between bands are smeared by 0.1 eV, and their lifetimes, which would smooth peaks and dips, are left out.", "A reflectance is a flat surface's at normal incidence, and the colour is that of its mirror reflection in daylight. They and ε are means over polarisations. The film is free-standing and has that mean ε, and the sunlight is AM1.5G. The sphere is far smaller than the wavelength, and a value for a range is a mean over photon energy.", "The lowest plasmon is taken as the first energy at which ε₁ rises through zero with an ε₂ under 2, or under 5 if that zero is sharp. The strongest peak of energy loss can lie far higher. Over 8 eV ε₁ often grazes zero, so the plasmon can be many eV wide, and another zero could have counted. Its energy hasn't been tested against measurement."], "structure": {"cell": {"a": 4.329, "c": 9.977}, "sites": [["Sr", "2g", 0, 0.5, 0.2549], ["Pt", "1a", 0, 0, 0], ["Pt", "2g", 0, 0.5, 0.6184], ["Ag", "1b", 0.5, 0.5, 0], ["Si", "1c", 0.5, 0.5, 0.5], ["Si", "1d", 0, 0, 0.5], ["Si", "2g", 0, 0.5, 0.8652]], "relaxed_in": "r²SCAN", "starting_structure": "a calculated one from the Alexandria database"}, "values": {"unscreened_plasma_energy_of_free_electrons_eV": 4.6, "least_unscreened_plasma_energy_over_polarisations_eV": 2.53, "polarisation_of_plasmon_and_onset": "across c", "lowest_plasmon_eV": 15.43, "interband_onset_eV": null, "reflectance_percent": {"450 nm": 46, "550 nm": 59, "633 nm": 64, "650 nm": 64}, "permittivity_at_633_nm": {"ε1": -9.3, "ε2": 12}, "interband_ε2": {"0.5 eV": 78, "0.75 eV": 54, "1 eV": 35, "1.25 eV": 25, "1.5 eV": 20, "2 eV": 12, "3 eV": 6.8, "5 eV": 6.5}, "plasmonic_quality_−ε1/ε2_at_633_nm": 0.75, "colour_CIELAB": {"L*": 81, "a*": -1, "b*": 13, "C*": 13}, "sunlight_absorbed_by_an_opaque_piece_percent": 35, "daylight_through_a_10_nm_film_percent": 39, "width_of_hyperbolic_range_eV": 0.0, "absorption_of_a_small_sphere_in_water_um2_per_um3": {"400 to 700 nm": 31, "700 to 1350 nm": 5.2}, "mean_interband_ε2_from_800_to_2500_nm": 40}, "ground_state": {"method": "r²SCAN", "program": "dft", "energy_above_hull_meV_per_atom": 35, "magnetic_order": "none"}, "notes_on_the_results": {"notes": ["The free electrons' plasma energy is 4.60 eV (5.3 across c and 2.5 along c). The plasmon is given for light polarised across c, where the crystal conducts best. That polarisation's ε₁ first rises through zero at 2.86 eV, but with an ε₂ of 7.2 that is too damped to count as a plasmon. The lowest zero that is sharp, or has little loss, is the plasmon at 15.43 eV. By axis, the lowest plasmons are: none under 8 eV (a zero at 2.86 eV is too damped) across c and 3.30 eV (a zero at 0.16 eV is too damped) along c.", "Up to 8 eV, the mean ε₂ of the transitions between bands has a local peak of 6.5 at 5.1 eV. For light polarised across c, the ε₂ of the transitions between bands is already over 1 at 0.3 eV, the lowest energy that is looked at, so no onset is given. A clear window, in which it stays under 1 just above the plasmon, is looked for only where the plasmon lies under 5 eV.", "At 633 nm, by axis, ε is −6.7 + 12i across c and −14 + 14i along c. Depending on the polarisation, it reflects 59% across c and 73% along c, a contrast of 13 points by the unrounded values.", "Between 0.5 and 5 eV, a small sphere of it in water absorbs with its most prominent peak at 3.20 eV, where its cross-section for each volume is 48 μm² per μm³ and ε is −1.0 + 3.2i for the polarisation that absorbs most. The sphere's plasmon needs ε₁ near −3.5 and a small ε₂.", "From 6.31 eV to 6.90 eV, ε₁ is negative for one polarisation and positive for another, and that is the widest of several such stretches. But to count as hyperbolic it has to be larger in size than ε₂ in both, and no such range is 0.05 eV wide. Within that stretch it comes nearest at 6.49 eV, where ε is 0.97 + 6.4i across c and −0.93 + 6.2i along c."]}, "run_times": {"this_property": ["r²SCAN single point with independent-particle optics (10 atoms, 294 k-points, 147-point k-mesh for the optics, 138 bands, k·p interpolation between the k-points): 77 s on 4 vCPUs (AMD EPYC)."]}}